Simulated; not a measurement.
{"formula": "Au3Zn", "space_group": "I4/mmm", "property": "relaxed structure and formation energy", "method": {"name": "r²SCAN", "program": "dft", "known_error": "On alloys and other crystals with few anions or none in our tests, it missed measured formation enthalpies by 0.05 eV per atom and volumes by 1.5% on average. Its competing phases and elements may have used any of our builds. Put on one zero, their energies agreed within 0.13 meV per atom in nine of ten, but about one magnetic run in fifty ended in another state."}, "notes": ["A learned potential took the relaxation's first steps, and DFT finished it. No distortion of lower symmetry was looked for, except any that an order of spins or orbitals brings, so the crystal may be unstable against one.", "The values with spin–orbit coupling rest on a further run, with no atom moved. All the others leave it out.", "The hull is built from a list of measured and predicted phases of these elements, in the same method. Most of those were relaxed by a learned potential and then loosely by DFT, which in a few left the potential's cell as it was.", "In our tests the cohesive energies of 22 transition metals missed by 0.4 eV per atom on average, and a compound carries its elements' errors in proportion.", "The states at the Fermi level are averaged over about 0.1 eV.", "A label such as Au1 counts that element's sites, in the structure's order.", "The formation energy is relative to fcc Au and hcp Zn."], "structure": {"cell": {"a": 4.022, "c": 16.464}, "sites": [["Au", "4c", 0, 0.5, 0], ["Au", "4d", 0, 0.5, 0.25], ["Au", "4e", 0, 0, 0.1227], ["Zn", "4e", 0, 0, 0.3705]], "relaxed_in": "r²SCAN", "before_relaxation": {"source": "a calculated one from the Alexandria database", "space_group": "I4/mmm", "cell": {"a": 4.051, "c": 16.799}, "sites": [["Au", "4c", 0, 0.5, 0], ["Au", "4d", 0, 0.5, 0.25], ["Au", "4e", 0, 0, 0.1226], ["Zn", "4e", 0, 0, 0.371]]}}, "values": {"formation_energy_eV_per_atom": -0.134, "energy_above_hull_meV_per_atom": 15, "cohesive_energy_eV_per_atom": 3.07, "band_gap_eV": 0.0, "states_at_fermi_level_per_eV_per_atom": 0.22, "unenhanced_sommerfeld_coefficient_mJ_per_K2_per_mol_of_atoms": 0.51, "density_g_per_cm3": 16.37, "volume_Å3_per_atom": 16.64, "magnetic_order": "none", "formation_energy_with_spin_orbit_eV_per_atom": -0.143, "band_gap_with_spin_orbit_eV": 0.0, "states_at_fermi_level_with_spin_orbit_per_eV_per_atom": 0.23, "dimensions_of_bonding": 3, "is_polar": false, "nearest_neighbours_Å": {"Au–Zn": 2.83, "Au–Au": 2.84}, "neighbours": {"Au1": "8 Au (4 at 2.84 and 4 at 2.85 Å) and 4 Zn at 2.93 Å [cuboctahedron]", "Au2": "4 Zn at 2.83 Å and 8 Au (4 at 2.84 and 4 at 2.90 Å) [cuboctahedron]", "Au3": "4 Zn at 2.85 Å and 8 Au (4 at 2.85 and 4 at 2.90 Å) [cuboctahedron]", "Zn": "12 Au (4 at 2.83, 4 at 2.85 and 4 at 2.93 Å) [cuboctahedron]"}, "lowest_mixture_of_other_formulas": [{"formula": "Au5Zn", "space_group": "Cmmm", "share_of_atoms": 0.5, "formation_energy_eV_per_atom": -0.089, "structure_is_from": "Alexandria"}, {"formula": "Au2Zn", "space_group": "Immm", "share_of_atoms": 0.5, "formation_energy_eV_per_atom": -0.172, "structure_is_by_analogy": true}], "energy_above_that_mixture_meV_per_atom": -3}, "measured": ["Measured on ZnAu3 (Cmce): volume 16.26 Å³/atom (diffraction)."], "notes_on_the_results": {"notes": ["The crystal lies 15 meV per atom above another structure of this formula, a measured one (COD 1510522) in space group Cmce. That structure has a formation energy of −0.149 eV per atom and 16.6 Å³ per atom, and is listed with 16 atoms in its primitive cell. On its own mesh of k-points, that structure's gap is zero in r²SCAN.", "No lower state came from starting with parallel spins."]}, "run_times": {"relaxation_and_ground_state": ["The learned potential PET-MAD, first guess at the structure, which DFT may not use (8 atoms): 11 s on 4 vCPUs (Intel Xeon).", "r²SCAN single point, 5 runs (8 atoms): from 11 s (64 k-points, spin-polarised) to 17 s (675 k-points) on 4 vCPUs (Intel Xeon), summing to 68 s.", "r²SCAN relaxation, 2 runs (8 atoms): 5 s (675 k-points, 4 steps) and 8 s (400 k-points, 5 steps) on 16 vCPUs.", "r²SCAN single point with band energies (8 atoms, 400 k-points, bands at 157 k-points): 24 s on 4 vCPUs (Intel Xeon).", "r²SCAN single point with density of states (8 atoms, 147 k-points, 1,176-point k-mesh for the density of states): 18 s on 4 vCPUs (Intel Xeon).", "r²SCAN+SOC single point with density of states (8 atoms, 147 k-points, 1,176-point k-mesh for the density of states): 20 s on 16 vCPUs (Intel Xeon).", "Together these used 17 vCPU-minutes."]}}